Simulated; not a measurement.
{"formula": "SrMn(BO3)2", "space_group": "R-3", "property": "infrared spectrum", "method": {"name": "r²SCAN+U (U = 1.7 eV on Mn), from the harmonic vibrations at Γ and the Born charges, with those charges from Berry phases, and with the electronic permittivity in HSE06", "program": "dft", "known_error": "In our tests of r²SCAN on 200 measured infrared and Raman lines of 41 crystals, half of the frequencies were within 1.6% and nine in ten within 7%, soft ones worst, but no intensity was compared with a measurement; none of those tests was on a magnet."}, "notes": ["In our tests HSE06's electronic permittivity was 5% below the measured one in MnO, and 7 to 25% below PBEsol+U's in four oxides.", "By symmetry, the optical modes are 4Ag + 4Eg, seen in Raman spectra alone; and 5Au + 5Eu, seen in infrared spectra alone.", "Only a few kinds of bond are examined in naming a mode's motion, so it may also stretch others.", "The lines are at their harmonic, transverse frequencies. Stability away from Γ wasn't calculated. Intensities are areas, averaged over directions and for a mole of the formula as it's written. A relative one has the largest as 100, and is null where symmetry forbids the line. Brackets give the direction of the field that is absorbed. Only the main shares of the kinetic energy are given.", "The remaining notes are on the crystal's structure and ground state.", "In our tests on oxides, the gap in r²SCAN with a U missed measured ones by 0.5 eV on average, and was about as often too wide as too narrow.", "r²SCAN+U can choose the wrong magnetic order, or give one to a crystal that really has none."], "caution": "The crystal's structure or ground state is in some doubt; see the notes after the results.", "structure": {"cell": {"a": 4.793, "c": 16.392}, "sites": [["Sr", "3a", 0, 0, 0], ["Mn", "3b", 0, 0, 0.5], ["B", "6c", 0, 0, 0.229], ["O", "18f", 0.0221, 0.4146, 0.901]], "relaxed_in": "r²SCAN+U (U = 1.7 eV on Mn)", "starting_structure": "a calculated one from the Open Quantum Materials Database"}, "values": {"infrared_active_lines": 10, "strongest_line_cm-1": 1195, "its_intensity_km_per_mol": 8006, "total_intensity_km_per_mol": 11711, "highest_polar_longitudinal_frequency_cm-1": 1379, "lines": [{"frequency_cm-1": 129, "symmetry": "Eu (⊥ c)", "relative_intensity": 2, "raman_active": false, "kinetic_energy": "Sr 61%, O 26%"}, {"frequency_cm-1": 162, "symmetry": "Au (∥ c)", "relative_intensity": 3, "raman_active": false, "kinetic_energy": "Sr 57%, O 37%"}, {"frequency_cm-1": 198, "symmetry": "Eg", "relative_intensity": null, "raman_active": true, "kinetic_energy": "O 91%", "motion": "shifts BO₃ groups"}, {"frequency_cm-1": 272, "symmetry": "Ag", "relative_intensity": null, "raman_active": true, "kinetic_energy": "O 94%", "motion": "turns BO₃ groups"}, {"frequency_cm-1": 280, "symmetry": "Eu (⊥ c)", "relative_intensity": 0, "raman_active": false, "kinetic_energy": "O 82%", "motion": "turns BO₃ groups"}, {"frequency_cm-1": 315, "symmetry": "Au (∥ c)", "relative_intensity": 0, "raman_active": false, "kinetic_energy": "O 75%", "motion": "turns BO₃ groups"}, {"frequency_cm-1": 410, "symmetry": "Eg", "relative_intensity": null, "raman_active": true, "kinetic_energy": "O 92%", "motion": "turns BO₃ groups"}, {"frequency_cm-1": 430, "symmetry": "Ag", "relative_intensity": null, "raman_active": true, "kinetic_energy": "O 71%, B 29%", "motion": "shifts BO₃ groups"}, {"frequency_cm-1": 438, "symmetry": "Eu (⊥ c)", "relative_intensity": 29, "raman_active": false, "kinetic_energy": "Mn 54%, O 41%", "motion": "stretches Mn–O"}, {"frequency_cm-1": 449, "symmetry": "Au (∥ c)", "relative_intensity": 3, "raman_active": false, "kinetic_energy": "Mn 57%, O 22%, B 21%", "motion": "stretches Mn–O"}, {"frequency_cm-1": 631, "symmetry": "Eg", "relative_intensity": null, "raman_active": true, "kinetic_energy": "O 90%", "motion": "bends BO₃ groups"}, {"frequency_cm-1": 638, "symmetry": "Eu (⊥ c)", "relative_intensity": 3, "raman_active": false, "kinetic_energy": "O 89%", "motion": "bends BO₃ groups"}, {"frequency_cm-1": 729, "symmetry": "Au (∥ c)", "relative_intensity": 5, "raman_active": false, "kinetic_energy": "B 67%, O 30%", "motion": "bends BO₃ groups"}, {"frequency_cm-1": 743, "symmetry": "Ag", "relative_intensity": null, "raman_active": true, "kinetic_energy": "B 64%, O 36%", "motion": "bends BO₃ groups"}, {"frequency_cm-1": 967, "symmetry": "Ag", "relative_intensity": null, "raman_active": true, "kinetic_energy": "O 100%", "motion": "stretches B–O symmetrically"}, {"frequency_cm-1": 970, "symmetry": "Au (∥ c)", "relative_intensity": 0, "raman_active": false, "kinetic_energy": "O 99%", "motion": "stretches B–O symmetrically"}, {"frequency_cm-1": 1195, "symmetry": "Eu (⊥ c)", "relative_intensity": 100, "raman_active": false, "kinetic_energy": "B 74%, O 25%", "motion": "stretches B–O antisymmetrically"}, {"frequency_cm-1": 1239, "symmetry": "Eg", "relative_intensity": null, "raman_active": true, "kinetic_energy": "B 73%, O 27%", "motion": "stretches B–O antisymmetrically"}]}, "ground_state": {"method": "r²SCAN+U", "program": "dft", "energy_above_hull_meV_per_atom": 18, "magnetic_order": "antiferromagnetic", "kind_of_order_is_decided_in_this_method": false}, "notes_on_the_results": {"notes": ["The Born charges, as means over directions and each element's atoms, are 2.74 for Sr, 4.07 for Mn, 2.55 for B and −1.98 for O. A line's dipole needn't follow from the mean Born charges, since their principal values run from 2.85 to 4.68 for Mn, from 0.52 to 3.57 for B and from −3.38 to −0.91 for O.", "The remaining notes are on the crystal's structure and ground state.", "The magnetic order is undecided, since the lowest states are too close to rank with confidence.", "The gap depends on the order: in r²SCAN+U and on the same k-points, another state, with a net moment of 3.0 μB per formula unit, has a gap that is 0.13 eV narrower."]}, "run_times": {"this_property": ["r²SCAN+U finite-difference Γ-point phonons with their ground state (20 atoms, 98 k-points, spin-polarised): 3.1 min on 16 vCPUs (Intel Xeon).", "r²SCAN+U single point with Berry-phase polarisation, 11 runs (20 atoms, 6×6×6 k-mesh, spin-polarised): 6 to 96 s each on 16 vCPUs, summing to 8.0 min.", "HSE06 single point (20 atoms, 25 k-points, spin-polarised): 25 s on 16 vCPUs (Intel Xeon).", "HSE06 DFPT permittivity and Born charges with their ground state (20 atoms, 25 k-points, further k-points of its own for the field's response, spin-polarised): 1.7 min on 32 vCPUs (AMD EPYC).", "Together these used 4.0 vCPU-hours."]}}